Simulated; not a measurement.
{"formula": "GdTa3O9", "space_group": "C2/m", "property": "vacancy", "of": {"defect": "Ta vacancy", "site": ["Ta", "8j", 0.034, 0.2478, 0.2634], "charge": 0}, "method": {"name": "r²SCAN supercell, relaxed in a fixed cell", "program": "dft", "known_error": "In 25 pure metals the vacancy's energy was 0.3 eV from the measured one on average and up to 1.1 eV off, and five vacancies other than O's in compounds with a gap were 0.2 to 1.1 eV too low; no alloy or metallic compound was checked, and of magnetic compounds only two oxides, whose O vacancies were 0.3 and 0.9 eV too high."}, "notes": ["It is in an antiferromagnetic supercell of 104 atoms that repeats every 10.0 Å.", "In the compound the chemical potential of Ta is at most its element's, and wherever it is lower, the vacancy costs less by as much.", "Only the neutral defect was calculated, though in a crystal with a gap a charged one may cost less.", "An element's sites are numbered in the order in which the structure lists them.", "The values leave out spin–orbit coupling.", "The remaining notes are on the crystal's structure and ground state.", "The gap in r²SCAN is typically 20 to 30% too narrow, by our tests.", "r²SCAN can choose the wrong magnetic order, or give one to a crystal that really has none."], "caution": "Some of these results are doubtful; see the notes after them.", "values": {"formation_energy_with_its_atom_put_in_its_element_eV": 15.23, "the_same_with_no_atom_moved_eV": 19.52, "element_as": "bcc Ta (space group Im-3m)", "change_of_net_moment_muB": 3.0}, "structure": {"cell": {"a": 12.458, "b": 7.551, "c": 6.496, "beta": 94.52}, "sites": [["Gd", "4i", 0.2324, 0, 0.5532], ["Ta", "4e", 0.25, 0.25, 0], ["Ta", "8j", 0.034, 0.2478, 0.2634], ["O", "4i", 0.0417, 0, 0.211], ["O", "4i", 0.2274, 0, 0.9182], ["O", "4i", 0.4265, 0, 0.689], ["O", "8j", 0.0901, 0.214, 0.5697], ["O", "8j", 0.0917, 0.2895, 0.953], ["O", "8j", 0.2086, 0.2129, 0.2823]], "relaxed_in": "r²SCAN", "starting_structure": "a calculated one from the Alexandria database"}, "ground_state": {"method": "r²SCAN", "program": "dft", "energy_above_hull_meV_per_atom": 14, "magnetic_order": "antiferromagnetic"}, "notes_on_the_results": {"notes": ["Of the sites that DFT relaxed, the cheapest is Ta2.", "Relaxing moves the nearest atoms: 7 O by between 0.60 Å inwards and 0.41 Å outwards. That counts only the distance from the site, and the whole move is up to 1.32 Å. The distances that shorten by 0.4 Å or more, to under 3.6 Å, are 1 O–O from 2.78 to 1.21 Å, 1 O–Ta from 4.00 to 3.09 Å, 2 O–O from 3.20 to 2.73 Å, 2 O–O from 4.01 to 3.35 Å, 1 O–O from 4.55 to 3.34 Å and 1 O–O from 4.54 to 3.51 Å.", "The crystal's gap in r²SCAN is 3.00 eV, and the vacancy leaves 2.0 empty states in it, about 1.1 eV above the valence band, and 1.0 empty states in it, about 1.6 eV above the valence band.", "Many real oxides, nitrides and halides trap a hole on one or two anions beside a cation's vacancy, and a functional without exact exchange tends to spread it. So such a vacancy's empty levels may lie much deeper in the gap, and nothing here shows that it is a shallow acceptor.", "A learned potential (PET-OMat) gave DFT its first guess. It also pushed the atoms around this vacancy to look for other minima, and the lowest that it reached in that way led DFT to the form that counts. Such a search can miss a still lower one. Ten further starting structures for DFT, on one of the sites, had a new bond or two between the vacancy's anions, or one anion moved into the empty site. Those gave no clearly lower form. Also relaxed: Ta2 from a starting structure with an anion in the empty site, 0.37 eV higher (its largest move is O's 1.70 Å and its shortest new contact is O–O at 1.30 Å); Ta2 from a starting structure with bonded anions, 0.45 eV higher (its largest move is O's 0.79 Å and its shortest new contact is O–O at 1.31 Å); Ta2 from a starting structure with an anion in the empty site, 0.47 eV higher (its largest move is O's 1.35 Å, its shortest new contact is O–O at 1.43 Å and its highest filled level lies about 0.4 eV above the valence band); Ta2 from a starting structure with bonded anions, 0.84 eV higher; Ta2 from the undistorted crystal, 0.99 eV higher; Ta2 from a starting structure with an anion in the empty site, 1.18 eV higher; Ta2 from a starting structure with bonded anions, 1.32 eV higher; Ta2 from a starting structure with bonded anions, 2.12 eV higher; Ta2 from a starting structure with an anion in the empty site, 2.14 eV higher; Ta2 from a starting structure with bonded anions, 2.36 eV higher; Ta2 from a starting structure with bonded anions, 3.28 eV higher. A further site was relaxed only with that potential, which can't rule out Ta1.", "The remaining notes are on the crystal's structure and ground state.", "The crystal lies 14 meV per atom above another structure of this formula, one from the Materials Project in space group P2_1/m."]}, "run_times": {"this_property": ["The learned potential PET-OMat, relaxations of a supercell with a vacancy (103 atoms, 2 defect positions): 2.4 min on 16 vCPUs (AMD EPYC).", "r²SCAN relaxation in a fixed cell, 13 runs (9 k-points, spin-polarised): from 4.2 min (104 atoms, 6 steps) to 17 min (103 atoms, 22 steps) on 16 vCPUs (Intel Xeon), summing to 2.1 h.", "r²SCAN single point, 4 runs (spin-polarised): from 19 s (26 atoms, 36 k-points) to 2.1 min (103 atoms, 18 k-points) on 16 vCPUs (Intel Xeon), summing to 4.8 min.", "Together these used 36 vCPU-hours.", "Its runs, timed or not, include those on the perfect crystal, but not any shared ones behind its element's energy."]}}